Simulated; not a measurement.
{"formula": "Zr3Pd3Zn2Al", "space_group": "Amm2", "property": "plasma frequency and Fermi velocity", "method": {"name": "r²SCAN", "program": "The DFT code and BoltzTraP2 26.3.1", "known_error": "In our tests on 28 metals, its plasma frequencies missed the measured ones by 13% in the median and were mostly too high, most of all in the magnets Fe and FeSn, at 1.7 and 2.6 times the measured."}, "notes": ["BoltzTraP2 interpolated the bands from 228 irreducible k-points. The sums over the Fermi surface are at 300 K, without spin–orbit coupling. The plasma frequency is Drude's, unscreened. All electrons are taken to have one mean free path λ, which isn't calculated. Correlations that make electrons heavier are left out."], "structure": {"cell": {"a": 3.502, "b": 12.541, "c": 7.125}, "sites": [["Zr", "2a", 0, 0, 0], ["Zr", "4d", 0, 0.2035, 0.4067], ["Pd", "2a", 0, 0, 0.6033], ["Pd", "4e", 0.5, 0.1632, 0.109], ["Zn", "4e", 0.5, 0.1351, 0.7356], ["Al", "2b", 0.5, 0, 0.3496]], "relaxed_in": "r²SCAN", "starting_structure": "a calculated one from the Open Quantum Materials Database"}, "values": {"plasma_frequency_eV": 3.29, "rms_fermi_velocity_1e5_m_per_s": 3.42, "resistivity_times_mean_free_path_1e-16_ohm_m2": 16.8, "lowest_plasma_frequency_eV": 1.93, "highest_plasma_frequency_eV": 4.78, "resistivity_times_mean_free_path_along_best_axis_1e-16_ohm_m2": 8.72, "resistivity_times_mean_free_path_along_worst_axis_1e-16_ohm_m2": 40.1}, "ground_state": {"method": "r²SCAN", "program": "dft", "energy_above_hull_meV_per_atom": 0, "magnetic_order": "none"}, "notes_on_the_results": {"notes": ["The plasma frequency is 4.78 eV along a, 2.45 along b and 1.93 along c, with a root mean square of 3.29. On their own k-mesh, these sums have 0.62 states per eV and atom at the Fermi level.", "The resistivity times λ is 8.72 × 10⁻¹⁶ Ω m² along a, 25.7 along b and 40.1 along c, with a harmonic mean of 16.8."]}, "run_times": {"this_property": ["r²SCAN single point with band energies (9 atoms, 288 k-points, bands at 92 k-points): 32 s on 4 vCPUs (AMD EPYC).", "r²SCAN single point with band energies, 2 runs (9 atoms, 288 k-points): 15 s (bands at 228 k-points) and 25 s (bands at 320 k-points) on 16 vCPUs (AMD EPYC).", "BoltzTraP2, band interpolation and Boltzmann transport, 2 runs (9 atoms, 6 bands): 5 s (92 irreducible k-points) and 5 s (228 irreducible k-points) on 4 vCPUs (AMD EPYC).", "Together these used 13 vCPU-minutes."]}}